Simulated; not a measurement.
{"formula": "VClF", "space_group": "C2/m", "property": "relaxed structure and formation energy", "method": {"name": "r²SCAN+U+rVV10 (U = 1 eV on V)", "program": "dft", "known_error": "On oxides and halides with a U in our tests, it missed measured formation enthalpies by 0.03 eV per atom and volumes by 2% on average; but in 131 F-rich crystals, r²SCAN+rVV10, mostly without a U, made every volume smaller than the measured one, by 6% on average. Its competing phases and elements may have used any of our builds. Put on one zero, their energies agreed within 0.13 meV per atom in nine of ten, but about one magnetic run in fifty ended in another state."}, "notes": ["A learned potential took the relaxation's first steps, and DFT finished it. No distortion of lower symmetry was looked for, except any that an order of spins or orbitals brings, so the crystal may be unstable against one.", "The hull is built from a list of measured and predicted phases of these elements, in the same method. Most of those were relaxed by a learned potential and then loosely by DFT, which in a few left the potential's cell as it was.", "The energies of the metals with a U, and of O₂, F₂ and Cl₂, each have a shift that is fitted to measured formation enthalpies.", "In our tests on fluorides of Cr and Co, the method favoured the metal's higher valence by about 0.2 eV per metal atom, which bears on the energy above the hull.", "The formation energy is relative to V's fitted energy, Cl₂'s fitted energy and F₂'s fitted energy.", "Our list of phases has no other structure of this formula, so none was compared.", "In our tests on five chlorides and bromides, the gap in r²SCAN with a U was up to 1.5 eV too narrow. We have tested no fluoride, whose gap may be several eV too narrow.", "r²SCAN+U+rVV10 can choose the wrong magnetic order, or give one to a crystal that really has none."], "structure": {"cell": {"a": 11, "b": 3.432, "c": 5.724, "beta": 109.98}, "sites": [["V", "4i", 0.249, 0, 0.2595], ["Cl", "4i", 0.1075, 0, 0.818], ["F", "4i", 0.3379, 0, 0.6445]], "relaxed_in": "r²SCAN+U+rVV10 (U = 1 eV on V)", "before_relaxation": {"source": "a calculated one from the Alexandria database", "space_group": "C2/m", "cell": {"a": 12.093, "b": 3.511, "c": 6.061, "beta": 109.57}, "sites": [["V", "4i", 0.249, 0, 0.2647], ["Cl", "4i", 0.1252, 0, 0.8341], ["F", "4i", 0.3294, 0, 0.6362]]}}, "values": {"formation_energy_eV_per_atom": -2.24, "energy_above_hull_meV_per_atom": 69, "band_gap_eV": 3.2, "gap_is_direct": true, "least_direct_gap_eV": 3.2, "density_g_per_cm3": 3.45, "volume_Å3_per_atom": 16.92, "magnetic_order": "antiferromagnetic", "kind_of_order_is_decided_in_this_method": true, "net_moment_μB_per_formula_unit": 0.0, "dimensions_of_bonding": 2, "is_polar": false, "nearest_neighbours_Å": {"V–F": 2.08, "V–Cl": 2.47}, "neighbours": {"V": "3 F (1 at 2.08 and 2 at 2.13 Å) and 3 Cl at 2.47 Å [VF₃Cl₃ octahedron, angles 79 to 108°]", "Cl": "3 V at 2.47 Å", "F": "3 V (1 at 2.08 and 2 at 2.13 Å)"}, "shortest_distances_of_other_pairs_Å": {"V–V": 3.24}, "lowest_mixture_of_other_formulas": [{"formula": "VCl2", "space_group": "P-3m1", "share_of_atoms": 0.5, "formation_energy_eV_per_atom": -1.623, "structure_is_from": "the Materials Project"}, {"formula": "VF2", "space_group": "P4_2/mnm", "share_of_atoms": 0.5, "formation_energy_eV_per_atom": -2.994, "structure_is_from": "the Materials Project"}], "energy_above_that_mixture_meV_per_atom": 69}, "notes_on_the_results": {"notes": ["Through its 3 Cl and 3 F, V shares edges with 6 V.", "The strongest bonds, judged by their lengths, form layers, and the shortest contact between those is Cl–F at 3.27 Å.", "Occupations of the d shells' natural orbitals, out of 1 for each spin, with U = 1 eV on V: V, majority 0.99 × 2, 0.98, 0.13 × 2 and minority 0.11 × 2, 0.04 × 2, 0.03.", "The band gap is direct, at the zone-boundary point k = (0, 0, 0.5). The conduction bands are as low at a point near k = (0.95, 0.27, −0.21), to within 0.01 eV. Here k is in the reciprocal axes of the conventional cell."]}, "run_times": {"relaxation_and_ground_state": ["The learned potential PET-OMat, first guess at the structure, which DFT may not use (6 atoms): 9 s on 4 vCPUs (AMD EPYC).", "r²SCAN+U+rVV10 single point, 24 runs: from 5 s (6 atoms, 72 k-points, light settings) to 31 s (24 atoms, 16 k-points, spin-polarised, light settings) on 4 vCPUs (Intel Xeon), summing to 5.7 min.", "r²SCAN+U+rVV10 single point, 4 runs (spin-polarised, light settings): from 7 s (12 atoms, 100 k-points) to 17 s (12 atoms, 80 k-points) on 16 vCPUs (Intel Xeon), summing to 43 s.", "r²SCAN+U+rVV10 relaxation, 6 runs (spin-polarised): from 4 s (6 atoms, 108 k-points, 2 steps) to 24 s (6 atoms, 432 k-points, 2 steps) on 16 vCPUs (Intel Xeon), summing to 90 s.", "r²SCAN+U+rVV10 single point with band energies, 2 runs (6 atoms, 432 k-points, spin-polarised): 20 s (bands at 33 k-points) and 24 s (bands at 180 k-points) on 16 vCPUs (Intel Xeon).", "Together these used 71 vCPU-minutes."]}}